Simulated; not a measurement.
{"formula": "SrAs2S4", "space_group": "Cc", "property": "relaxed structure and formation energy", "method": {"name": "r²SCAN+rVV10", "program": "dft"}, "notes": ["The hull is built from a list of measured and predicted phases of these elements, in the same method. Most of those were relaxed by a learned potential and then loosely by DFT, which in a few left the potential's cell as it was.", "A label such as As1 counts that element's sites, in the structure's order.", "The formation energy is relative to fcc Sr (ferromagnetic in r²SCAN+rVV10, unlike the real metal; the moments lower that metal by about 8 meV per Sr atom), grey As and orthorhombic S₈.", "The gap in r²SCAN+rVV10 is typically 20 to 30% too narrow, by our tests."], "values": {"formation_energy_eV_per_atom": -0.771, "energy_above_hull_meV_per_atom": 85, "cohesive_energy_eV_per_atom": 3.68, "band_gap_eV": 1.93, "gap_is_direct": false, "least_direct_gap_eV": 2.04, "density_g_per_cm3": 3.41, "volume_Å3_per_atom": 25.47, "magnetic_order": "none", "dimensions_of_bonding": 3, "is_polar": true, "nearest_neighbours_Å": {"As–S": 2.21, "Sr–S": 2.97}, "neighbours": {"Sr": "8 S (6 at 2.97 to 3.22 and 2 at 3.81 to 3.85 Å) [1 more S at 4.10 Å]", "As1 and As2": "3 S at 2.21 to 2.37 Å [AsS₃ trigonal pyramid]", "S1 and S3": "1 As at 2.21 Å and 2 Sr at 2.97 to 2.99 Å", "S2 and S4": "2 As at 2.27 to 2.37 Å (104 to 113° apart) and 2 Sr (1 at 3.08 to 3.22 and 1 at 3.81 to 3.85 Å)"}, "shortest_distances_of_other_pairs_Å": {"Sr–As": 3.83}, "lowest_mixture_of_other_formulas": [{"formula": "Sr2As2S5", "space_group": "Pca2_1", "share_of_atoms": 0.643, "formation_energy_eV_per_atom": -1.235, "structure_is_by_analogy": true}, {"formula": "As2S3", "space_group": "P2_1/c", "share_of_atoms": 0.357, "formation_energy_eV_per_atom": -0.172, "structure_is_from": "the Materials Project"}], "energy_above_that_mixture_meV_per_atom": 85}, "structure": {"cell": {"a": 11.285, "b": 9.164, "c": 8.833, "beta": 128.68}, "sites": [["Sr", "4a", 0, 0.1229, 0], ["As", "4a", 0.0157, 0.4831, 0.2324], ["As", "4a", 0.2811, 0.2436, 0.8323], ["S", "4a", 0.1671, 0.4025, 0.1726], ["S", "4a", 0.2795, 0.0064, 0.9167], ["S", "4a", 0.4317, 0.3527, 0.1172], ["S", "4a", 0.472, 0.2421, 0.7958]], "relaxed_in": "r²SCAN+rVV10", "before_relaxation": {"source": "a calculated one from the Alexandria database", "space_group": "Cc", "cell": {"a": 11.777, "b": 9.414, "c": 8.943, "beta": 129.49}, "sites": [["Sr", "4a", 0, 0.1245, 0], ["As", "4a", 0.0367, 0.48, 0.2341], ["As", "4a", 0.3081, 0.2405, 0.8439], ["S", "4a", 0.1774, 0.3905, 0.1697], ["S", "4a", 0.3045, 0.0069, 0.9196], ["S", "4a", 0.4624, 0.3486, 0.1323], ["S", "4a", 0.4909, 0.2384, 0.8029]]}}, "notes_on_the_results": {"notes": ["DFT reaches this structure both by itself and after a learned potential has taken the relaxation's first steps. No distortion of lower symmetry was looked for, except any that an order of spins or orbitals brings, so the crystal may be unstable against one.", "Through its 8 S, Sr shares faces with 2 Sr, edges with 2 As, and corners with 2 Sr and 8 As. Through its 3 S, each As shares an edge with 1 Sr, and corners with 4 Sr and 2 As (As–S–As 104 to 113°).", "Another structure of this formula, one from the Materials Project in space group P1, lies 19 meV per atom below the crystal. That structure has a formation energy of −0.790 eV per atom and 25.7 Å³ per atom, and is listed with 7 atoms in its primitive cell. On its own mesh of k-points, that structure's gap is 1.8 eV in r²SCAN+rVV10.", "No moments survive from a start with parallel spins.", "The band gap is indirect, from a point near k = (0.49, 0, −0.44) to a point near k = (0.55, 0.12, −0.22). At their nearest, the two edges' k-points lie 0.25 Å⁻¹ apart. The least direct gap lies at a point near k = (0.53, 0.13, −0.33). Here k is in the reciprocal axes of the conventional cell."], "on_the_method": {"known_error": "On compounds with a large volume per atom in our tests, it missed measured formation enthalpies by 0.06 eV per atom and volumes by 1.7% on average. Its competing phases and elements may have used any of our builds. Put on one zero, their energies agreed within 0.13 meV per atom in nine of ten, but about one magnetic run in fifty ended in another state."}}, "run_times": {"relaxation_and_ground_state": ["The learned potential PET-MAD, first guess at the structure, which DFT may not use (14 atoms): 14 s on 4 vCPUs (AMD EPYC).", "r²SCAN+rVV10 single point, 2 runs (14 atoms, 3×3×3 k-mesh, spin-polarised): 22 to 27 s each on 4 vCPUs (AMD EPYC).", "r²SCAN+rVV10 single point (14 atoms, 5×5×5 k-mesh): 11 s on 16 vCPUs (AMD EPYC).", "r²SCAN+rVV10 relaxation, 2 runs (14 atoms): 13 s (24 k-points, 8 steps) and 15 s (3×3×3 k-mesh, 9 steps) on 16 vCPUs.", "r²SCAN+rVV10 single point with band energies, 2 runs (14 atoms, 32 k-points): 12 s (bands at 49 k-points) and 16 s (bands at 78 k-points) on 16 vCPUs (AMD EPYC).", "Together these used 22 vCPU-minutes."]}}